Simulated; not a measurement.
{"formula": "Au2IBr", "space_group": "P2/c", "property": "Bader charges", "method": {"name": "r²SCAN+rVV10, with Bader's analysis of the density", "program": "our DFT code", "known_error": "In our tests on over 100 crystals, our DFT code's and VASP's mean charges of an element differed by 0.01 e in the median, and by about 0.3 e at most, in perchlorates, where our DFT code's match a calculation with all the electrons."}, "notes": ["A Bader charge is not an oxidation state: in a salt it's usually smaller, and in an alloy it also counts how the atoms share the space.", "Our own script averages the atoms' charges, and gives any maximum of the density on a bond between two like atoms of a non-metal or metalloid to those atoms.", "The values leave out spin–orbit coupling.", "The remaining notes are on the crystal's structure and ground state.", "In our tests on compounds of Rh, Ir, Pd, Pt or Au with oxygen or a halogen, the gap in r²SCAN+rVV10 was typically 30 to 50% narrower than HSE06's, which may itself be too wide."], "values": {"mean_charges_e": {"Au": 0.11, "I": 0.04, "Br": -0.26}, "mean_basin_volumes_Å3": {"Au": 26.2, "I": 37.2, "Br": 31.7}}, "structure": {"cell": {"a": 7.177, "b": 4.967, "c": 13.676, "beta": 95.64}, "sites": [["Au", "4g", 0.0218, 0.162, 0.3587], ["Au", "4g", 0.2614, 0.1914, 0.9945], ["I", "4g", 0.3121, 0.4648, 0.3592], ["Br", "4g", 0.2606, 0.1204, 0.6361]], "relaxed_in": "r²SCAN+rVV10", "starting_structure": "a calculated one from the Alexandria database"}, "ground_state": {"method": "r²SCAN+rVV10", "program": "our DFT code", "energy_above_hull_meV_per_atom": 35, "magnetic_order": "none"}, "run_times": {"this_property": ["Our DFT code, r²SCAN+rVV10 single point with Bader charges (16 atoms, 80 k-points): 33 s on 16 vCPUs (Intel Xeon)."]}}